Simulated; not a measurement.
{"formula": "Cs5IBr4", "space_group": "I4/mmm", "property": "orbital make-up of the electronic states", "method": {"name": "r²SCAN+rVV10, with Löwdin's projections of the states", "program": "our DFT code", "known_error": "In our tests on 61 crystals, our DFT code and VASP agreed within 0.05 eV on a centre and 1 point on a share nine times in ten, but another choice of orbitals often changes a share by 10 to 60% of itself, and typically moves a centre by 0.1 eV, or by 0.3 for an early metal's d and 0.7 for a metal's p."}, "notes": ["Our DFT code projects the states on free atoms' orbitals, made orthogonal by Löwdin's method, and our own script averages over energy, so counts and shares are approximate.", "A shell's centre is the mean energy of the middle 80% of its filled states, over all its element's atoms, and its marks are the means around their 10% and 90% points. Its count includes its share of the bonds, so a formally empty shell has one too.", "Energies are from the valence-band top, and states are counted down to −17 eV. A shell may have gaps between its marks, so its centre is a mean and needn't be a level. Weight in a distant band can pull a mark far out, and the centre too.", "The shares of the highest filled and the lowest empty state are means over any states that are degenerate with them. Those within 0.3 eV can differ, since a flatter band nearby can outweigh that state.", "The empty d shell of Cs isn't projected on, so the other atoms' shares take in part of that weight.", "These states are calculated without spin–orbit coupling, which would split Br 4p, Cs 5p and I 5p.", "The remaining notes are on the crystal's structure and ground state.", "The gap of a halide in r²SCAN+rVV10 is typically 25 to 35% too narrow, by our tests.", "With spin–orbit coupling a gap in r²SCAN+rVV10 is usually too narrow, so it needn't be nearer the real one than the gap without."], "caution": "Some of these results are doubtful; see the notes after them.", "values": {"filled_shells": {"Cs 5p": {"electrons_per_atom": 6.0, "centre_eV": -6.74, "lower_mark_eV": -6.9, "upper_mark_eV": -6.6}, "I 5p": {"electrons_per_atom": 5.8, "centre_eV": -0.36, "lower_mark_eV": -0.8, "upper_mark_eV": -0.1}, "Br 4p": {"electrons_per_atom": 5.8, "centre_eV": -0.71, "lower_mark_eV": -1.0, "upper_mark_eV": -0.5}}, "shares_within_0.3_eV_of_the_valence_band_top_percent": {"I 5p": 90, "Br 4p": 5, "the rest": 5}, "shares_within_0.3_eV_of_the_conduction_band_bottom_percent": {"Br 4p": 1, "the rest": 98}, "shares_of_the_highest_filled_state_percent": {"I 5p": 96, "the rest": 4}, "shares_of_the_lowest_empty_state_percent": {"the rest": 100}}, "structure": {"cell": {"a": 5.186, "c": 36.552}, "sites": [["Cs", "2a", 0, 0, 0], ["Cs", "4e", 0, 0, 0.2], ["Cs", "4e", 0, 0, 0.3965], ["I", "2b", 0, 0, 0.5], ["Br", "4e", 0, 0, 0.1009], ["Br", "4e", 0, 0, 0.2985]], "relaxed_in": "r²SCAN+rVV10", "starting_structure": "a calculated one from the Alexandria database"}, "ground_state": {"method": "r²SCAN+rVV10", "program": "our DFT code", "energy_above_hull_meV_per_atom": 51, "magnetic_order": "none"}, "notes_on_the_results": {"notes": ["The highest energy at which Cs 5p holds most of the states is −6.44 eV, and the next band begins 5.25 eV above that.", "The rest of the states lies in shells that aren't named, such as most elements' outer s, or in no orbital, as between the atoms. At the conduction-band bottom it is so large that the named shells are a poor description. Most metals' empty p shells aren't projected on, so their neighbours' counts and shares take in part of that weight."]}, "run_times": {"this_property": ["Our DFT code, r²SCAN+rVV10 single point with density of states (10 atoms, 5×5×5 k-mesh, 11×11×11 k-mesh for the density of states): 18 s on 16 vCPUs (AMD EPYC)."]}}